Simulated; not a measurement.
{"formula": "YNiGaAl3", "space_group": "Cmcm", "property": "Bader charges", "method": {"name": "r²SCAN, with Bader's analysis of the density", "program": "our DFT code", "known_error": "In our tests on over 100 crystals, our DFT code's and VASP's mean charges of an element differed by 0.01 e in the median, and by about 0.3 e at most, in perchlorates, where our DFT code's match a calculation with all the electrons."}, "notes": ["Sites are numbered by element in the order of the structure's list, and are given only where an element's atoms differ by 0.05 e or more.", "A Bader charge is not an oxidation state: in a salt it's usually smaller, and in an alloy it also counts how the atoms share the space.", "Our own script averages the atoms' charges, and gives any maximum of the density on a bond between two like atoms of a non-metal or metalloid to those atoms.", "Electrons between the atoms, as in an electride, count as an atom's unless the density has a maximum there."], "structure": {"cell": {"a": 4.017, "b": 15.288, "c": 6.624}, "sites": [["Y", "4c", 0, 0.3843, 0.25], ["Ni", "4c", 0, 0.7269, 0.25], ["Ga", "4a", 0, 0, 0], ["Al", "4c", 0, 0.5774, 0.25], ["Al", "8f", 0, 0.1903, 0.0538]], "relaxed_in": "r²SCAN", "starting_structure": "a calculated one from the Open Quantum Materials Database"}, "values": {"mean_charges_e": {"Y": 1.54, "Ni": -3.84, "Ga": -1.03, "Al": 1.11}, "charges_of_unlike_sites_e": {"Al1": 0.77, "Al2": 1.28}, "mean_basin_volumes_Å3": {"Y": 15.7, "Ni": 28.5, "Ga": 23.9, "Al": 11.2}}, "ground_state": {"method": "r²SCAN", "program": "our DFT code", "energy_above_hull_meV_per_atom": 23, "magnetic_order": "none"}, "run_times": {"this_property": ["Our DFT code, r²SCAN single point with Bader charges (12 atoms, 480 k-points): 15 s on 16 vCPUs (AMD EPYC)."]}}